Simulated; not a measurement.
{"formula": "Ni4B3", "space_group": "Pnma", "property": "optical response and colour of a metal", "method": {"name": "r²SCAN", "program": "dft", "known_error": "In our tests on 21 metals, its reflectance near 633 nm missed the measured one by 4 percentage points in the median, but by 19 to 28 in copper, TiN and AuAl₂, and in an earlier test by 38 in VN."}, "notes": ["The spectrum is that of independent particles, without local fields or spin–orbit coupling. The free electrons' damping isn't calculated, but taken as 0.1 eV. The transitions between bands are smeared by 0.1 eV, and their lifetimes, which would smooth peaks and dips, are left out.", "A reflectance is a flat surface's at normal incidence, and the colour is that of its mirror reflection in daylight. They and ε are means over polarisations. The film is free-standing and has that mean ε, and the sunlight is AM1.5G. The sphere is far smaller than the wavelength, and a value for a range is a mean over photon energy.", "The lowest plasmon is taken as the first energy at which ε₁ rises through zero with an ε₂ under 2, or under 5 if that zero is sharp. The strongest peak of energy loss can lie far higher. Over 8 eV ε₁ often grazes zero, so the plasmon can be many eV wide, and another zero could have counted. Its energy hasn't been tested against measurement."], "structure": {"cell": {"a": 11.835, "b": 2.981, "c": 6.512}, "sites": [["Ni", "4c", 0.0503, 0.25, 0.251], ["Ni", "4c", 0.1231, 0.25, 0.6694], ["Ni", "4c", 0.2995, 0.25, 0.8817], ["Ni", "4c", 0.3515, 0.25, 0.4927], ["B", "4c", 0.0253, 0.25, 0.9371], ["B", "4c", 0.2426, 0.25, 0.185], ["B", "4c", 0.4604, 0.25, 0.9782]], "relaxed_in": "r²SCAN", "starting_structure": "a measured one from the Crystallography Open Database"}, "values": {"unscreened_plasma_energy_of_free_electrons_eV": 2.8, "least_unscreened_plasma_energy_over_polarisations_eV": 2.35, "polarisation_of_plasmon_and_onset": "along c", "lowest_plasmon_eV": 23.9, "interband_onset_eV": null, "reflectance_percent": {"450 nm": 52, "550 nm": 57, "633 nm": 59, "650 nm": 59}, "permittivity_at_633_nm": {"ε1": -2.4, "ε2": 26}, "interband_ε2": {"0.5 eV": 60, "0.75 eV": 36, "1 eV": 36, "1.25 eV": 38, "1.5 eV": 30, "2 eV": 25, "3 eV": 12, "5 eV": 8.8}, "plasmonic_quality_−ε1/ε2_at_633_nm": 0.09, "colour_CIELAB": {"L*": 80, "a*": 1, "b*": 5, "C*": 5}, "sunlight_absorbed_by_an_opaque_piece_percent": 42, "daylight_through_a_10_nm_film_percent": 21, "width_of_hyperbolic_range_eV": 0.0, "absorption_of_a_small_sphere_in_water_um2_per_um3": {"400 to 700 nm": 16, "700 to 1350 nm": 3.9}, "mean_interband_ε2_from_800_to_2500_nm": 38}, "ground_state": {"method": "r²SCAN", "program": "dft", "energy_above_hull_meV_per_atom": 0, "magnetic_order": "none"}, "notes_on_the_results": {"notes": ["The DFT code found the electrons' ground state again for the spectrum, with its own PAW datasets, at the structure that an earlier build had relaxed. The spectrum's ε₁ includes, at each photon energy, the part from the empty bands above those that are summed, and from the atoms' cores where their datasets allow that.", "The free electrons' plasma energy is 2.80 eV (2.7 along a, 2.4 along b and 3.2 along c). The plasmon is given for light polarised along c, where the crystal conducts best. That polarisation's ε₁ first rises through zero at 0.71 eV, but with an ε₂ of 48 that is too damped to count as a plasmon. The lowest zero that is sharp, or has little loss, is the plasmon at 23.90 eV.", "For light polarised along c, the ε₂ of the transitions between bands is already over 1 at 0.3 eV, the lowest energy that is looked at, so no onset is given. A clear window, in which it stays under 1 just above the plasmon, is looked for only where the plasmon lies under 5 eV.", "At 633 nm, by axis, ε is −4.8 + 31i along a, 4.7 + 21i along b and −7.2 + 27i along c. Depending on the polarisation, it reflects 63% along a, 52% along b and 64% along c, a contrast of 12 points.", "The absorption of a small sphere of it in water has no strong, clear peak between 0.5 and 5 eV, but rises to 50 μm² per μm³ by 5 eV. The sphere's plasmon needs ε₁ near −3.5 and a small ε₂.", "From 5.46 eV to 6.87 eV, ε₁ is negative for one polarisation and positive for another, and that is the widest of several such stretches. But to count as hyperbolic it has to be larger in size than ε₂ in both, and no such range is 0.05 eV wide. Within that stretch it comes nearest at 5.78 eV, where ε is 0.10 + 7.3i along a, 1.2 + 7.7i along b and −1.4 + 8.2i along c."]}, "run_times": {"this_property": ["r²SCAN single point with independent-particle optics (28 atoms, 270 k-points, 165 empty bands, k·p interpolation between 135 of the k-points): 68 s on 16 vCPUs (Intel Xeon)."]}}